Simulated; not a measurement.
{"formula": "TaRu", "space_group": "P4/mmm", "property": "lattice thermal conductivity", "of": {"temperature_K": 300}, "method": {"name": "harmonic phonons by finite displacements in r²SCAN", "program": "Our DFT code for the forces and phonopy 4.13 for the interpolation, with our own scripts for the force constants and sums", "known_error": "In our tests of r²SCAN, 11 of 136 crystals with a measured structure had an imaginary mode, and in 7 crystals whose lowest mode was at 20i to 73i cm⁻¹, VASP's lay within 9 cm⁻¹ of it."}, "notes": ["The electrons are smeared by 0.15 eV, which weakens any anomaly that comes from the Fermi surface.", "In a metal an imaginary mode can depend on the functional: in our test on a compound without moments, one of about 70i cm⁻¹ in r²SCAN was a real 75 in PBEsol.", "The k-points can move a metal's low modes far: in our tests a denser mesh raised one by half in one metal, and made a large imaginary one real in another.", "The values leave out spin–orbit coupling.", "The remaining notes are on the crystal's structure and ground state.", "A real form can lie above another if it is made at high pressure or temperature. DFT can also misrank two forms, as r²SCAN puts rutile above anatase, and hcp Co above bcc."], "caution": "Some of these results are doubtful; see the notes after them.", "structure": {"cell": {"a": 3.044, "c": 3.393}, "sites": [["Ta", "1a", 0, 0, 0], ["Ru", "1d", 0.5, 0.5, 0.5]], "relaxed_in": "r²SCAN", "starting_structure": "a measured one from the Crystallography Open Database"}, "values": {"conductivity_W_per_m_K": null}, "ground_state": {"method": "r²SCAN", "program": "our DFT code", "energy_above_hull_meV_per_atom": 76, "magnetic_order": "none"}, "notes_on_the_results": {"notes": ["No conductivity was calculated, since the Boltzmann equation needs every phonon to be real.", "There are imaginary modes at 4 of the 10 wavevectors that were calculated. The lowest calculated mode is 145i cm⁻¹ at R. It has 71% of its kinetic energy on Ru and 29% on Ta. Ru moves furthest. So the crystal, as calculated, would distort at 0 K, unless zero-point motion prevents it. Heat can make such a structure stable, which harmonic phonons can't show.", "The remaining notes are on the crystal's structure and ground state.", "The crystal lies 76 meV per atom above another structure of this formula, one from our own calculations in space group P2/m."]}, "run_times": {"this_property": ["Our DFT code, r²SCAN single point (2 atoms, 7,840 k-points): 5 s on 4 vCPUs (AMD EPYC).", "Our DFT code, r²SCAN single point, 16 runs: from 12 s (4 atoms, 3,920 k-points) to 88 s (8 atoms, 1,960 k-points) on 16 vCPUs, summing to 10 min.", "phonopy, phonon spectrum and thermal properties from given force constants (2 atoms): 1 s on 4 vCPUs (Intel Xeon).", "phonopy, phonon density of states from given force constants (2 atoms): 1 s on 4 vCPUs (Intel Xeon).", "Together these used 2.8 vCPU-hours."]}}